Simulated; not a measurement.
{"formula": "KNaTcBr6", "space_group": "P-31c", "property": "effective masses", "method": {"name": "r²SCAN+rVV10 without spin–orbit coupling or phonons, as the bare bands' conductivity masses, averaged over each edge's carriers at 300 K", "program": "The DFT code and BoltzTraP2 26.3.1"}, "notes": ["A carrier's mass is the harmonic mean over directions.", "The distance to the next band is the least at one k-point, among the states within 0.1 eV of the edge.", "The masses are averaged over magnetic domains.", "The moments are held in their order, which a real crystal may have lost at 300 K. Another order, even of nearly the same energy, can halve or double a heavy mass.", "The remaining notes are on the crystal's structure and ground state.", "Without a U, the gap in r²SCAN+rVV10 of a compound with moments on an open d shell can be several times too narrow.", "r²SCAN+rVV10 can choose the wrong magnetic order, or give one to a crystal that really has none."], "caution": "Some of these results are doubtful; see the notes after them.", "values": {"electron_mass_mₑ": 12, "electron_masses_by_direction_mₑ": {"in the ab plane": 10, "along c": 18}, "electron_density_of_states_mass_mₑ": 9.5, "effective_density_of_conduction_states_at_300_K_per_cm3": 7.4e+20, "distance_to_the_next_conduction_band_of_its_spin_eV": 0.0, "hole_mass_mₑ": 13, "hole_masses_by_direction_mₑ": {"in the ab plane": 15, "along c": 9.8}, "hole_density_of_states_mass_mₑ": 13, "effective_density_of_valence_states_at_300_K_per_cm3": 1.1e+21, "distance_to_the_next_valence_band_of_its_spin_eV": 0.0}, "structure": {"cell": {"a": 7.188, "c": 13.011}, "sites": [["K", "2b", 0, 0, 0], ["Na", "2c", "1/3", "2/3", 0.25], ["Tc", "2d", "2/3", "1/3", 0.25], ["Br", "12i", 0.0411, 0.3901, 0.6367]], "relaxed_in": "r²SCAN+rVV10", "starting_structure": "a calculated one from the Alexandria database"}, "ground_state": {"method": "r²SCAN+rVV10", "program": "dft", "energy_above_hull_meV_per_atom": 44, "magnetic_order": "antiferromagnetic"}, "notes_on_the_results": {"notes": ["The magnetic cell is twice as large as the crystal's primitive cell. That folds the bands, so the next band can be the same one, brought from another wavevector."], "on_the_method": {"known_error": "We have no test on magnets or on bands as narrow as its electrons' and holes', whose masses depend strongly on the functional, and whose real carriers often hop as small polarons."}}, "run_times": {"this_property": ["r²SCAN+rVV10 single point with band energies, 8 runs (36 atoms, 54 k-points, spin-polarised): from 28 s (bands at 20 k-points) to 5.4 min (bands at 160 k-points) on 16 vCPUs, summing to 25 min.", "BoltzTraP2, band interpolation and Boltzmann transport (36 atoms, 48 bands, 271 irreducible k-points): 11 s on 4 vCPUs (AMD EPYC).", "Together these used 6.6 vCPU-hours."]}}